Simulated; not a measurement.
{"material": "amorphous Si₃₅Ge₂₉Se₃₆", "nominal_atomic_percent": {"Ge": 29.0, "Se": 36.0, "Si": 35.0}, "how_its_cells_were_made": "A learned potential (a NEP) cooled 6 melts of about 100 atoms (starting temperature 1200 K) at 0.7 K/ps, under 0.3 GPa, and another, PET-MAD, annealed them. VASP, in r²SCAN+rVV10 without spin, then relaxed each glass's atoms and volume at 0 K. The melts were cooled under a load, which was chosen to bring six trial glasses near their measured densities. So fast a quench leaves more disorder than a real glass has, and the composition may really crystallise or unmix.", "cell": "Number 5 of 6. One cell's values scatter about the glass's.", "atoms_in_the_cell": {"Ge": 29, "Se": 36, "Si": 35}, "structure": {"method": "A learned potential's quench, last relaxed in r²SCAN+rVV10 by our DFT code.", "cubic_cell_side_angstrom": 13.505, "positions_angstrom": {"Ge": [[7.63, 5.17, 12.41], [5.44, 11.91, 3.58], [0.84, 9.44, 1.52], [4.31, 3.63, 4.98], [4.97, 0.06, 9.76], [6.12, 13.12, 1.25], [4.32, 6.43, 6.84], [3.43, 12.77, 11.58], [6.11, 7.1, 12.42], [2.84, 0.98, 8.89], [4.15, 8.1, 8.64], [2.08, 3.14, 11.44], [4.55, 7.9, 4.8], [5.72, 10.02, 5.42], [2.35, 4.92, 7.55], [4.63, 10.32, 7.64], [3.93, 0.42, 0.15], [1.81, 8.55, 9.16], [3.07, 12.53, 3.6], [6.16, 11.54, 9.03], [3.74, 10.41, 12.14], [1.24, 13.25, 10.52], [5.19, 4.31, 9.95], [2.03, 13.44, 1.63], [6.01, 3.35, 12.09], [6.69, 1.19, 11.08], [8.64, 4.54, 3.26], [6.97, 12.62, 12.45], [6.06, 10.63, 11.3]], "Se": [[9.21, 13.37, 6.31], [7.84, 9.72, 1.67], [13.39, 9.02, 12.57], [12.12, 9.49, 2.75], [13.07, 5.12, 13.37], [12.65, 5.83, 3.19], [5.9, 4.59, 2.95], [10.78, 5.16, 6.63], [10.43, 0.6, 11.06], [8.0, 8.19, 9.46], [9.29, 7.11, 4.1], [2.32, 8.64, 4.08], [7.58, 1.54, 1.71], [13.27, 7.73, 6.47], [11.38, 2.51, 4.13], [7.25, 2.54, 6.9], [1.16, 2.08, 2.31], [0.17, 12.02, 0.85], [3.83, 2.88, 13.28], [11.13, 2.11, 0.69], [11.32, 6.85, 10.43], [8.99, 4.1, 9.64], [2.85, 6.38, 0.68], [12.52, 13.4, 8.19], [6.73, 6.02, 6.92], [10.17, 10.85, 9.01], [2.37, 4.68, 3.9], [10.63, 10.91, 12.77], [12.45, 3.21, 9.41], [5.96, 0.12, 5.17], [11.54, 10.67, 5.71], [10.11, 12.46, 2.75], [4.06, 9.96, 0.99], [0.87, 10.59, 8.4], [0.52, 1.54, 12.05], [8.02, 9.71, 6.06]], "Si": [[7.78, 7.52, 2.35], [11.16, 7.46, 2.65], [7.54, 8.83, 11.63], [2.55, 11.31, 7.0], [9.32, 12.8, 12.63], [10.85, 12.15, 7.28], [3.12, 3.32, 9.24], [12.47, 1.5, 2.44], [5.6, 6.9, 2.88], [0.99, 4.17, 5.67], [8.76, 1.69, 9.91], [0.95, 5.18, 11.56], [4.64, 6.62, 10.58], [13.25, 11.85, 4.77], [12.99, 5.41, 9.72], [11.35, 3.05, 7.38], [2.52, 0.16, 6.71], [3.81, 0.99, 4.87], [8.58, 5.72, 1.03], [1.91, 10.81, 4.8], [0.22, 0.2, 6.21], [4.72, 7.69, 0.82], [7.02, 4.26, 8.39], [12.38, 12.71, 2.72], [2.68, 6.68, 11.91], [9.55, 0.5, 1.14], [10.27, 7.28, 0.5], [9.15, 9.24, 13.31], [9.3, 1.73, 7.64], [0.75, 6.63, 8.2], [12.96, 2.36, 5.78], [8.08, 10.23, 8.32], [12.07, 6.97, 12.57], [1.98, 8.8, 11.49], [12.73, 5.74, 5.49]]}}, "density": {"method": "The volume that VASP's r²SCAN+rVV10 gave after the learned potential's quench.", "known_error": "It was about 4% under the measured density in 32 chalcogenide glasses and films.", "g_per_cm3": 4.0}, "thermal_conductivity": {"method": "Calculated by the harmonic theory of Allen and Feldman, in r²SCAN+rVV10 without spin, by our plane-wave PAW DFT code. That relaxed the cell's atoms again at its volume, to 0.003 eV/Å, and found its force constants by perturbation theory, at 300 eV and Γ. They were interpolated to 4×4×4 wavevectors. The long-ranged forces of the Born charges are left out in this cell, where the filled and empty levels at that k-point, which may be a defect's, lie within 0.5 eV, and the levels there are smeared by 0.05 eV. A mode's diffusivity sums its couplings to the others by the heat flux, and we gave that sum's delta function a Gaussian's standard deviation of 0.58 meV, which is four spacings of the lower half of the modes. The modes have Bose–Einstein statistics, and the structure is frozen at every temperature. Anharmonicity, the long free paths of sound waves, any electrons' heat and a film's interfaces are left out.", "known_error": "It usually reads low, and it failed its check on changes. For about 35 chalcogenide glasses and films at room temperature, it gave a median of about 0.75 of the measured value, and 0.6 to 1.15 for eight in ten. Most bulk selenides read about 0.7, as did Ge₂Sb₂Te₅, the best-measured film, while one laboratory's films and two Te-rich glasses mostly read high. It followed the changes among bulk Ge–Ga–Se glasses, but among like tellurides it did worse than assuming none. Other temperatures are unchecked, and many such glasses soften or crystallise below 600 K.", "at_300_k_w_per_m_k": 0.238, "along_x_y_and_z_at_300_k_w_per_m_k": [0.247, 0.236, 0.23], "by_temperature_w_per_m_k": {"100 K": 0.199, "150 K": 0.22, "200 K": 0.229, "250 K": 0.235, "300 K": 0.238, "400 K": 0.241, "500 K": 0.243, "600 K": 0.244}}, "run_times": ["r²SCAN+rVV10 relaxation, perturbation theory and Allen–Feldman sums in our DFT code (100 atoms): 601 s on 16 vCPUs (AMD EPYC)."]}